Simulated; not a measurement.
{"formula": "C17H13NO4Ti", "space_group": "P2_1", "property": "relaxed structure and formation energy", "method": {"name": "r²SCAN+rVV10", "program": "dft", "known_error": "On molecular and organic crystals with hydrogen in our tests, none with a Hubbard U, it put 14 formation energies 0.1 eV per atom below their measured enthalpies, and made volumes 5% too small, on average. Its competing phases and elements may have used any of our builds. Put on one zero, their energies agreed within 0.13 meV per atom in nine of ten, but about one magnetic run in fifty ended in another state."}, "notes": ["The hull is built from a list of measured and predicted phases of these elements, in the same method. Most of those were relaxed by a learned potential and then loosely by DFT, which in a few left the potential's cell as it was.", "In our tests the cohesive energies of 22 transition metals missed by 0.4 eV per atom on average, and a compound carries its elements' errors in proportion.", "The formation energy leaves out zero-point energy, which matters with so much hydrogen.", "The cohesive energy is relative to free atoms, and not to free molecules.", "An organic compound can lie far above the hull and still keep, since its bonds change only over high barriers.", "The groups are judged by their atoms' distances, and leave out bonds to metals.", "A label such as H1 counts that element's sites, in the structure's order.", "Our list of phases has no other structure of this formula, so none was compared.", "In a crystal of molecules, the gap in r²SCAN+rVV10 was typically 35 to 45% narrower than by G₀W₀ in our tests."], "structure": {"cell": {"a": 7.898, "b": 7.633, "c": 11.34, "beta": 97.13}, "sites": [["N", "2a", 0.208, 0.0015, 0.2457], ["H", "2a", 0.0166, 0.7675, 0.9488], ["H", "2a", 0.0354, 0.7008, 0.5735], ["H", "2a", 0.061, 0.6481, 0.1631], ["H", "2a", 0.1406, 0.8531, 0.7634], ["H", "2a", 0.1873, 0.5708, 0.3872], ["H", "2a", 0.2196, 0.1555, 0.7121], ["H", "2a", 0.3112, 0.5987, 0.0264], ["H", "2a", 0.3161, 0.3202, 0.5247], ["H", "2a", 0.3072, 0.3538, 0.9043], ["H", "2a", 0.443, 0.6546, 0.8318], ["H", "2a", 0.4115, -0.0084, 0.8382], ["H", "2a", 0.4455, 0.6338, 0.5966], ["H", "2a", 0.4838, 0.9766, 0.611], ["Ti", "2a", 0.4159, 0.8121, 0.2535], ["C", "2a", 0.0143, 0.1684, 0.3447], ["C", "2a", 0.0239, 0.2057, 0.1358], ["C", "2a", 0.0443, 0.752, 0.7613], ["C", "2a", 0.1501, 0.0789, 0.1431], ["C", "2a", 0.1415, 0.0437, 0.3444], ["C", "2a", 0.1897, 0.6056, 0.1933], ["C", "2a", 0.2227, 0.9467, 0.4507], ["C", "2a", 0.237, 0.0142, 0.042], ["C", "2a", 0.2556, 0.5611, 0.3107], ["C", "2a", 0.2766, 0.2838, 0.7135], ["C", "2a", 0.32, 0.5739, 0.1204], ["C", "2a", 0.326, 0.3715, 0.614], ["C", "2a", 0.3216, 0.3901, 0.8142], ["C", "2a", 0.3933, 0.5473, 0.7757], ["C", "2a", 0.3964, 0.5359, 0.6524], ["C", "2a", 0.4283, 0.5132, 0.3123], ["C", "2a", 0.4674, 0.5192, 0.1929], ["O", "2a", 0.1749, 0.9654, 0.5492], ["O", "2a", 0.1945, 0.0658, 0.9396], ["O", "2a", 0.3548, 0.9022, 0.0743], ["O", "2a", 0.3456, 0.847, 0.427]], "relaxed_in": "r²SCAN+rVV10", "before_relaxation": {"source": "a measured one from the Crystallography Open Database", "space_group": "P2_1", "cell": {"a": 8, "b": 7.711, "c": 11.596, "beta": 95.95}, "sites": [["N", "2a", 0.2093, 0, 0.2488], ["H", "2a", 0.0163, 0.7518, 0.9247], ["H", "2a", 0.0206, 0.6917, 0.5808], ["H", "2a", 0.0883, 0.6446, 0.1751], ["H", "2a", 0.1209, 0.8322, 0.7548], ["H", "2a", 0.198, 0.5737, 0.3748], ["H", "2a", 0.2386, 0.1821, 0.7286], ["H", "2a", 0.3062, 0.5855, 0.0465], ["H", "2a", 0.3119, 0.3385, 0.5496], ["H", "2a", 0.3175, 0.3607, 0.8973], ["H", "2a", 0.4314, 0.6373, 0.8313], ["H", "2a", 0.4391, 0.0049, 0.8364], ["H", "2a", 0.4435, 0.6237, 0.6176], ["H", "2a", 0.4968, 0.9871, 0.6282], ["Ti", "2a", 0.4134, 0.8136, 0.2517], ["C", "2a", 0.023, 0.1657, 0.3499], ["C", "2a", 0.0238, 0.2, 0.1452], ["C", "2a", 0.0385, 0.7471, 0.7543], ["C", "2a", 0.146, 0.0754, 0.1485], ["C", "2a", 0.1485, 0.0476, 0.3463], ["C", "2a", 0.1963, 0.605, 0.1987], ["C", "2a", 0.2319, 0.9467, 0.4508], ["C", "2a", 0.2327, 0.0097, 0.0483], ["C", "2a", 0.2573, 0.5679, 0.3101], ["C", "2a", 0.2877, 0.2914, 0.7273], ["C", "2a", 0.319, 0.5749, 0.1268], ["C", "2a", 0.329, 0.3788, 0.6255], ["C", "2a", 0.3301, 0.3902, 0.8209], ["C", "2a", 0.396, 0.5444, 0.7837], ["C", "2a", 0.401, 0.5388, 0.6635], ["C", "2a", 0.4278, 0.5187, 0.3088], ["C", "2a", 0.458, 0.5281, 0.1916], ["O", "2a", 0.1828, 0.9709, 0.5465], ["O", "2a", 0.1868, 0.0593, 0.9476], ["O", "2a", 0.3464, 0.8975, 0.076], ["O", "2a", 0.3498, 0.8531, 0.4242]]}}, "values": {"formation_energy_eV_per_atom": -0.302, "energy_above_hull_meV_per_atom": 254, "cohesive_energy_eV_per_atom": 5.37, "band_gap_eV": 2.83, "gap_is_direct": true, "least_direct_gap_eV": 2.83, "density_g_per_cm3": 1.68, "volume_Å3_per_atom": 9.42, "magnetic_order": "none", "covalent_groups_of_non_metals_per_formula_unit": {"C7H3NO4": 1, "C5H5": 2}, "dimensions_of_bonding": 0, "is_polar": true, "nearest_neighbours_Å": {"H–C": 1.08, "C–O": 1.23, "N–C": 1.33, "Ti–O": 2.13}, "neighbours": {"N": "2 C at 1.33 Å (120° apart) and 1 Ti at 2.18 Å", "H1, H2, H3, H4, H5, H6, H7, H8, H9, H10, H11, H12 and H13": "1 C at 1.08 Å", "Ti": "2 O at 2.13 and 2.14 Å, 1 N at 2.18 Å and 10 C at 2.37 to 2.43 Å [4 more C at 3.04 to 3.08 Å]", "C1, C2 and C3": "1 H at 1.08 Å and 2 C at 1.38 to 1.39 Å (C–C–C 119°)", "C4 and C5": "1 N at 1.33 Å and 2 C at 1.38 to 1.49 Å", "C6, C9, C10, C11, C12, C13, C14, C15, C16 and C17": "1 H at 1.08 Å, 2 C at 1.40 to 1.43 Å (C–C–C 107 to 109°) and 1 Ti at 2.37 to 2.43 Å", "C7 and C8": "2 O at 1.23 to 1.29 Å (126° apart) and 1 C at 1.49 Å", "O1 and O2": "1 C at 1.23 Å", "O3 and O4": "1 C at 1.28 to 1.29 Å and 1 Ti at 2.13 to 2.14 Å (C–O–Ti 124°)"}, "lowest_mixture_of_other_formulas": [{"formula": "C", "share_of_atoms": 0.431}, {"formula": "CH4", "space_group": "I-43m", "share_of_atoms": 0.208, "formation_energy_eV_per_atom": -0.258, "structure_is_from": "the Materials Project"}, {"formula": "NH3·H2O", "space_group": "Pbca", "share_of_atoms": 0.194, "formation_energy_eV_per_atom": -0.675}, {"formula": "H2O", "space_group": "R-3", "share_of_atoms": 0.083, "formation_energy_eV_per_atom": -1.067, "structure_is_from": "the Materials Project"}, {"formula": "TiO2", "space_group": "Pbcn", "share_of_atoms": 0.083, "formation_energy_eV_per_atom": -3.38, "structure_is_from": "the Materials Project"}], "energy_above_that_mixture_meV_per_atom": 254}, "measured": ["Measured at an unlisted temperature: a = 8.000 Å, b = 7.711 Å, c = 11.596 Å and β = 95.95° (Inorganica Chimica Acta, 2013; COD 1512958). The relaxed volume is 4.7% smaller. In the measured cell, the relaxed fractional coordinates put every atom but H within 0.19 Å of its measured place, and every H within 0.33 Å. A measured place of H is often rough, above all where it was found with X-rays, which hardly see H and put it too near the atom that it is bonded to."], "notes_on_the_results": {"notes": ["DFT reaches this structure both by itself and after a learned potential has taken the relaxation's first steps. No distortion of lower symmetry was looked for, except any that an order of spins or orbitals brings, so the crystal may be unstable against one.", "The strongest bonds, judged by their lengths, form separate TiC₁₇O₄NH₁₃ groups, and the shortest contact between those is H–O at 2.25 Å. Between atoms other than H it is C–O at 3.04 Å.", "The formation energy is relative to N₂ molecules, H₂ molecules, ω-Ti (lower in r²SCAN+rVV10 than its usual form), graphite and O₂ molecules.", "The TiO₂ in the mixture lies 9 meV per atom below its usual form, which is in space group P4_2/mnm (COD 9001681).", "No moments survive from a start with parallel spins.", "The band gap is direct, at the zone-boundary point k = (0.5, 0.5, 0). Here k is in the reciprocal axes of the conventional cell."]}, "run_times": {"relaxation_and_ground_state": ["The learned potential PET-MAD, first guess at the structure, which DFT may not use (72 atoms): 35 s on 4 vCPUs (Intel Xeon).", "r²SCAN+rVV10 single point, 2 runs (72 atoms, 18 k-points, spin-polarised): 20 to 27 s each on 16 vCPUs (AMD EPYC).", "r²SCAN+rVV10 relaxation, 4 runs (72 atoms): from 27 s (12 k-points, 9 steps) to 38 s (18 k-points, 12 steps) on 16 vCPUs, summing to 2.0 min.", "r²SCAN+rVV10 single point with band energies, 3 runs (72 atoms, 18 k-points): from 17 s (bands at 18 k-points) to 29 s (bands at 69 k-points) on 16 vCPUs, summing to 63 s.", "Together these used 64 vCPU-minutes."]}}